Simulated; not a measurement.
{"formula": "GeTeSe", "space_group": "P2_1/m", "property": "electric field gradients and quadrupole couplings", "method": {"name": "r²SCAN+rVV10", "program": "dft", "known_error": "These runs use's own PAW data, which differ from the ground state's."}, "notes": ["The gradients are for atoms at rest. Vzz is the tensor's principal value of largest size. A coupling is the size of eQVzz/h, for the isotope's tabulated quadrupole moment Q (Stone, IAEA, INDC(NDS)-0833, 2021).", "Spin–orbit coupling is left out, which can move the gradients at and beside Te. In our tests it moved some heavy elements' by next to nothing, and Bi's in Bi₂Se₃ by over half.", "The remaining notes are on the crystal's structure and ground state.", "The ground state's two gaps alone don't show whether spin–orbit coupling has inverted the bands."], "caution": "Some of these results are doubtful; see the notes after them.", "values": {"sites": {"Ge": {"Vzz_1e21_V_per_m2": -5.34, "asymmetry": 0.29, "Vzz_axis": "at 55° to its shortest bond (to Se)", "isotope": "73Ge", "quadrupole_coupling_size_MHz": 25.3, "highest_NQR_line_MHz": 4.19}, "Te": {"Vzz_1e21_V_per_m2": -70.2, "asymmetry": 0.03}, "Se": {"Vzz_1e21_V_per_m2": 8.28, "asymmetry": 0.74}}}, "structure": {"cell": {"a": 6.132, "b": 3.897, "c": 6.969, "beta": 104.24}, "sites": [["Ge", "2e", 0.0153, 0.25, 0.209], ["Te", "2e", 0.6765, 0.25, 0.5243], ["Se", "2e", 0.2391, 0.25, 0.9495]], "relaxed_in": "r²SCAN+rVV10", "starting_structure": "a calculated one from the Alexandria database"}, "ground_state": {"method": "r²SCAN+rVV10", "program": "dft", "energy_above_hull_meV_per_atom": 76, "magnetic_order": "none"}, "notes_on_the_results": {"notes": ["By Löwdin's projections in the DFT code, Ge's p orbital along the axis of Vzz holds 0.82 electrons, and the two across it 0.70 each on average. These counts move charge from anions to cations, so they compare only between sites with like neighbours, and to about 0.03 electron. In our tests an imbalance of under 0.2 electron followed the gradient poorly.", "At Te and Se, a coarser mesh of k-points may change the gradient by up to a quarter, or by 0.04 × 10²¹ V/m² where it is small.", "The remaining notes are on the crystal's structure and ground state.", "The ground state's bands, in r²SCAN+rVV10, touch or overlap only slightly, and that functional can close a real gap."]}, "run_times": {"this_property": ["r²SCAN+rVV10 single point with electric field gradients (6 atoms, 2,400 k-points): 58 s on 16 vCPUs (Intel Xeon).", "r²SCAN+rVV10 single point with electric field gradients on a coarser k-mesh as a check (6 atoms, 1,170 k-points): 98 s on 4 vCPUs (Intel Xeon).", "r²SCAN+rVV10 single point (6 atoms, 240 k-points): 22 s on 4 vCPUs (AMD EPYC).", "Together these used 23 vCPU-minutes."]}}